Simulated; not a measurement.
{"formula": "Y2ScZn3", "space_group": "P4/mmm", "property": "magnetic ground state among collinear orders", "method": {"name": "r²SCAN", "program": "dft", "known_error": "On metals with no moment on V to Ni or in an f shell in our tests, it told rightly whether a magnet has a net moment or is an antiferromagnet in 4 of 7, gave moments to 7 of 18 that have no magnetic order, and made weak magnets' moments several times too large. Its competing phases and elements may have used any of our builds. Put on one zero, their energies agreed within 0.13 meV per atom in nine of ten, but about one magnetic run in fifty ended in another state."}, "structure": {"cell": {"a": 3.483, "c": 10.489}, "sites": [["Y", "2g", 0, 0, 0.3261], ["Sc", "1a", 0, 0, 0], ["Zn", "1d", 0.5, 0.5, 0.5], ["Zn", "2h", 0.5, 0.5, 0.145]], "relaxed_in": "r²SCAN", "starting_structure": "a calculated one from the Alexandria database"}, "values": {"magnetic_order": "none", "kind_of_order_is_decided_in_this_method": true, "net_moment_μB_per_formula_unit": 0.0}, "ground_state": {"method": "r²SCAN", "program": "dft", "energy_above_hull_meV_per_atom": 9}, "notes_on_the_results": {"notes": ["No lower state came from starting with parallel or opposed spins."]}}